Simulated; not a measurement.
{"formula": "RbYS2", "space_group": "R-3m", "property": "electronic permittivity and Born charges", "method": {"name": "HSE06 perturbation theory, with the ions held, on the structure from r²SCAN+rVV10", "program": "dft", "known_error": "In our tests of HSE06 on 19 crystals without moments, the electronic permittivity was typically 2% from the measured one, and at worst 35% too low."}, "notes": ["The indices and the reflectance, at normal incidence, hold well below the gap and above the vibrations, and the polarisability is by Clausius and Mossotti's relation. A single permittivity is a mean over directions, and the single index and the reflectance follow from the mean electronic permittivity. The principal indices are listed lowest first, and the birefringence is their spread.", "Tensors have x along a and y in the plane of a and b, and a Born tensor is that of the atom at its site's listed position, with a row for each direction of the field.", "The structure's stability wasn't tested in HSE06.", "The remaining notes are on the crystal's structure and ground state.", "The gap in r²SCAN+rVV10 is typically 20 to 30% too narrow, by our tests."], "values": {"electronic_permittivity": 4.31, "refractive_index": 2.08, "principal_refractive_indices": [1.954, 2.134, 2.134], "birefringence": 0.18, "reflectance_below_the_gap": 0.122, "electronic_polarisability_Å3_per_formula_unit": 13.5, "electronic_permittivity_tensor": [[4.55, 0, 0], [0, 4.55, 0], [0, 0, 3.82]], "born_charges_e": [{"site": "Rb", "mean": 1.3, "tensor": [[1.04, 0, 0], [0, 1.04, 0], [0, 0, 1.82]]}, {"site": "Y", "mean": 3.38, "tensor": [[4.1, 0, 0], [0, 4.1, 0], [0, 0, 1.94]]}, {"site": "S", "mean": -2.34, "tensor": [[-2.57, 0, 0], [0, -2.57, 0], [0, 0, -1.88]]}]}, "structure": {"cell": {"a": 4.046, "c": 22.828}, "sites": [["Rb", "3a", 0, 0, 0], ["Y", "3b", 0, 0, 0.5], ["S", "6c", 0, 0, 0.2313]], "relaxed_in": "r²SCAN+rVV10", "starting_structure": "a measured one from the Crystallography Open Database"}, "ground_state": {"method": "r²SCAN+rVV10", "program": "dft", "energy_above_hull_meV_per_atom": 0, "magnetic_order": "none"}, "run_times": {"this_property": ["HSE06 single point (4 atoms, 36 k-points): 5 s on 16 vCPUs (AMD EPYC).", "HSE06 DFPT permittivity and Born charges with their ground state (4 atoms, 36 k-points, further k-points of its own for the field's response): 26 s on 16 vCPUs (AMD EPYC).", "Together these used 8.3 vCPU-minutes."]}}